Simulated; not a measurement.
{"formula": "Ca4Cu2Zn3", "space_group": "C2/m", "property": "Bader charges", "method": {"name": "r²SCAN, with Bader's analysis of the density", "program": "our DFT code", "known_error": "In our tests on over 100 crystals, our DFT code's and VASP's mean charges of an element differed by 0.01 e in the median, and by about 0.3 e at most, in perchlorates, where our DFT code's match a calculation with all the electrons."}, "notes": ["Sites are numbered by element in the order of the structure's list, and are given only where an element's atoms differ by 0.05 e or more.", "A Bader charge is not an oxidation state: in a salt it's usually smaller, and in an alloy it also counts how the atoms share the space.", "Our own script averages the atoms' charges, and gives any maximum of the density on a bond between two like atoms of a non-metal or metalloid to those atoms.", "Electrons between the atoms, as in an electride, count as an atom's unless the density has a maximum there."], "structure": {"cell": {"a": 15.925, "b": 3.904, "c": 7.172, "beta": 109.26}, "sites": [["Ca", "4i", 0.2338, 0, 0.1974], ["Ca", "4i", 0.4253, 0, 0.6239], ["Cu", "4i", 0.4081, 0, 0.0418], ["Zn", "2a", 0, 0, 0], ["Zn", "4i", 0.0975, 0, 0.7465]], "relaxed_in": "r²SCAN", "starting_structure": "a calculated one from the Alexandria database"}, "values": {"mean_charges_e": {"Ca": 1.23, "Cu": -1.04, "Zn": -0.95}, "charges_of_unlike_sites_e": {"Zn1": -0.42, "Zn2": -1.22}, "mean_basin_volumes_Å3": {"Ca": 17.8, "Cu": 24.9, "Zn": 29.8}}, "ground_state": {"method": "r²SCAN", "program": "our DFT code", "energy_above_hull_meV_per_atom": 43, "magnetic_order": "none"}, "run_times": {"this_property": ["Our DFT code, r²SCAN single point with Bader charges (9 atoms, 450 k-points): 17 s on 16 vCPUs (AMD EPYC)."]}}